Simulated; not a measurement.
{"formula": "YBi2ScO6", "space_group": "R3", "property": "effective masses", "method": {"name": "r²SCAN without spin–orbit coupling or phonons, as the bare bands' conductivity masses, averaged over each edge's carriers at 300 K", "program": "The DFT code and BoltzTraP2 26.3.1"}, "notes": ["A carrier's mass is the harmonic mean over directions.", "The distance to the next band is the least at one k-point, among the states within 0.1 eV of the edge.", "Spin–orbit coupling on its heavy atoms can change the masses markedly.", "Coordinates of k are in the reciprocal axes of the conventional cell.", "The remaining notes are on the crystal's structure and ground state.", "With spin–orbit coupling a gap in r²SCAN is usually too narrow, so it needn't be nearer the real one than the gap without."], "caution": "Some of these results are doubtful; see the notes after them.", "structure": {"cell": {"a": 5.905, "c": 14.752}, "sites": [["Y", "3a", 0, 0, 0], ["Bi", "3a", 0, 0, 0.2152], ["Bi", "3a", 0, 0, 0.7145], ["Sc", "3a", 0, 0, 0.5038], ["O", "9b", 0.0225, 0.4264, 0.7781], ["O", "9b", 0.0486, 0.7603, 0.6078]], "relaxed_in": "r²SCAN", "starting_structure": "a calculated one from the Alexandria database"}, "values": {"electron_mass_mₑ": 0.77, "electron_masses_by_direction_mₑ": {"in the ab plane": 0.83, "along c": 0.67}, "electron_density_of_states_mass_mₑ": 1.7, "effective_density_of_conduction_states_at_300_K_per_cm3": 5.3e+19, "conduction_bottom_at": "zone-boundary point k = (0, 0.5, 1)", "distance_to_the_next_conduction_band_eV": 0.7, "hole_mass_mₑ": 4.8, "hole_masses_by_direction_mₑ": {"in the ab plane": 5.6, "along c": 3.8}, "hole_density_of_states_mass_mₑ": 5.6, "effective_density_of_valence_states_at_300_K_per_cm3": 3.3e+20, "valence_top_at": "zone-boundary point k = (0, 0, 1.5)", "distance_to_the_next_valence_band_eV": 0.01}, "ground_state": {"method": "r²SCAN", "program": "dft", "energy_above_hull_meV_per_atom": 65, "magnetic_order": "none"}, "notes_on_the_results": {"notes": ["The remaining notes are on the crystal's structure and ground state.", "Without spin–orbit coupling, a wide gap in r²SCAN of an oxide of Bi is typically within about 10% of the measured edge of absorption."], "on_the_method": {"known_error": "We have no test on bands as narrow as its holes', whose masses depend strongly on the functional, and whose real carriers often hop as small polarons."}}, "run_times": {"this_property": ["r²SCAN single point with band energies (10 atoms, 4×4×4 k-mesh, bands at 60 k-points): 17 s on 4 vCPUs (AMD EPYC).", "r²SCAN single point with band energies, 4 runs (10 atoms, 4×4×4 k-mesh): from 9 s (bands at 262 k-points) to 19 s (bands at 320 k-points) on 16 vCPUs (AMD EPYC), summing to 51 s.", "BoltzTraP2, band interpolation and Boltzmann transport (10 atoms, 3 bands, 566 irreducible k-points): 6 s on 4 vCPUs (Intel Xeon).", "Together these used 15 vCPU-minutes."]}}